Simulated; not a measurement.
{"formula": "PdSO4", "space_group": "P4_2/m", "property": "spin–orbit splittings at the band edges", "method": {"name": "r²SCAN with spin–orbit coupling", "program": "dft", "known_error": "In our tests on 11 semiconductors with no atom heavier than tellurium, r²SCAN's split-off energies were typically 5% under the measured ones (in Carrier and Wei, arXiv:cond-mat/0403409), while its gaps are usually too narrow, and its spin splittings have had only one test against measurement (Sakano et al., arXiv:1205.3005)."}, "notes": ["The bands, and so the gap, were made self-consistent with spin–orbit coupling, with no atom moved.", "The crystal has an inversion, which with time reversal keeps every level twofold, so no band's spins are split.", "Coordinates of k are in the reciprocal axes of the conventional cell.", "The remaining notes are on the crystal's structure and ground state.", "In our tests on compounds of Rh, Ir, Pd, Pt or Au with oxygen or a halogen, the gap in r²SCAN was typically 30 to 50% narrower than HSE06's, which may itself be too wide."], "structure": {"cell": {"a": 4.302, "c": 8.877}, "sites": [["Pd", "2c", 0, 0.5, 0], ["S", "2e", 0, 0, 0.25], ["O", "8k", 0.1872, 0.217, 0.1569]], "relaxed_in": "r²SCAN", "starting_structure": "a calculated one from the Open Quantum Materials Database"}, "values": {"r²SCAN_gap_without_the_coupling_eV": 1.9, "r²SCAN_gap_with_the_coupling_eV": 1.87, "valence_top_at": "M", "conduction_bottom_at": "near k = (0.01, 0.06, 0.47)", "valence_spin_splitting_meV": 0, "valence_spin_splitting_coefficient_α_eV_Å": 0, "conduction_spin_splitting_meV": 0, "conduction_spin_splitting_coefficient_α_eV_Å": 0}, "ground_state": {"method": "r²SCAN", "program": "dft", "energy_above_hull_meV_per_atom": 0, "magnetic_order": "none"}, "notes_on_the_results": {"notes": ["Without the coupling, neither edge is a threefold level that lies clear of the other bands, so no split-off energy is given."]}, "run_times": {"this_property": ["r²SCAN+SOC single point with band energies (12 atoms, 64 k-points, with a search for the band edges over many further k-points): 9 s on 16 vCPUs (AMD EPYC)."]}}